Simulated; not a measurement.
{"formula": "Cs2NiF6", "space_group": "Fm-3m", "property": "orbital make-up of the electronic states", "method": {"name": "r²SCAN+U (U = 2.4 eV on Ni), with Löwdin's projections of the states", "program": "our DFT code", "known_error": "In our tests on eleven compounds of Cr to Ni, VASP's U, which acts on other orbitals than our DFT code's, gave the d states 1 to 9 points more of the valence edge, in one made the lowest empty state another band's, and moved the d states' centre up by up to 0.4 eV and the anion's p down by up to 0.6 in the five where those were compared, while another choice of orbitals often changes a share by 10 to 60% of itself."}, "notes": ["Our DFT code projects the states on free atoms' orbitals, made orthogonal by Löwdin's method, and our own script averages over energy, so counts and shares are approximate.", "A shell's centre is the mean energy of the middle 80% of its filled states, over all its element's atoms, and its marks are the means around their 10% and 90% points. Its count includes its share of the bonds, so a formally empty shell has one too.", "What a shell has below the lowest energy that is counted, as in the 2s bands of N, O and F, is left out, so its count can be short.", "Energies are from the valence-band top, and states are counted down to −12 eV, or −17 for Cs 5p. A shell may have gaps between its marks, so its centre is a mean and needn't be a level. Weight in a distant band can pull a mark far out, and the centre too.", "The U lowers the filled states of the shell that it acts on and raises the empty ones, so these figures depend on its size.", "The shares of the highest filled and the lowest empty state are means over any states that are degenerate with them. Those within 0.3 eV can differ, since a flatter band nearby can outweigh that state.", "The rest of the states lies in shells that aren't named, such as most elements' outer s, or in no orbital, as between the atoms. Most metals' empty p shells aren't projected on, so their neighbours' counts and shares take in part of that weight.", "The empty d shell of Cs isn't projected on, so the other atoms' shares take in part of that weight.", "These states are calculated without spin–orbit coupling, which would split Cs 5p.", "The remaining notes are on the crystal's structure and ground state.", "In a compound of low-spin Fe, Co or Ni without moments, the gap in r²SCAN+U can be too wide as well as too narrow."], "values": {"filled_shells": {"Cs 5p": {"electrons_per_atom": 6.0, "centre_eV": -3.78, "lower_mark_eV": -4.5, "upper_mark_eV": -2.7}, "Ni 3d": {"electrons_per_atom": 7.7, "centre_eV": -3.16, "lower_mark_eV": -4.5, "upper_mark_eV": -0.2}, "F 2p": {"electrons_per_atom": 5.6, "centre_eV": -1.28, "lower_mark_eV": -3.9, "upper_mark_eV": -0.1}}, "shares_within_0.3_eV_of_the_valence_band_top_percent": {"F 2p": 84, "Ni 3d": 13, "the rest": 3}, "shares_within_0.3_eV_of_the_conduction_band_bottom_percent": {"Ni 3d": 53, "F 2p": 45, "the rest": 2}, "shares_of_the_highest_filled_state_percent": {"F 2p": 65, "Ni 3d": 27, "the rest": 8}, "shares_of_the_lowest_empty_state_percent": {"Ni 3d": 54, "F 2p": 43, "the rest": 3}}, "structure": {"cell": {"a": 8.896}, "sites": [["Cs", "8c", 0.25, 0.25, 0.25], ["Ni", "4a", 0, 0, 0], ["F", "24e", 0.2003, 0, 0]], "relaxed_in": "r²SCAN+U (U = 2.4 eV on Ni)", "starting_structure": "a calculated one from the Materials Project"}, "ground_state": {"method": "r²SCAN+U", "program": "our DFT code", "energy_above_hull_meV_per_atom": 0, "magnetic_order": "none"}, "notes_on_the_results": {"notes": ["The highest energy at which Cs 5p holds most of the states is −3.29 eV, with no empty range between that and the next filled states."]}, "run_times": {"this_property": ["Our DFT code, r²SCAN+U single point with density of states (9 atoms, 5×5×5 k-mesh, 11×11×11 k-mesh for the density of states): 6 s on 16 vCPUs (AMD EPYC)."]}}